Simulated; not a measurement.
{"formula": "C12H32Au2Cl8N2O6", "space_group": "P-1", "property": "band gap", "method": {"name": "HSE06, without phonons or spin–orbit coupling, but for the values that name the coupling", "program": "dft", "known_error": ""}, "notes": ["The change that spin–orbit coupling makes to the gap is from HSE06 made self-consistent with it.", "Coordinates of k are in the reciprocal axes of the conventional cell."], "values": {"band_gap_eV": 2.65, "gap_type": "indirect, but nearly direct", "valence_top_at": "zone-boundary point k = (0.5, 0.5, 0.5)", "conduction_bottom_at": "zone-boundary point k = (0.5, 0, 0)", "least_direct_gap_eV": 2.67, "least_direct_gap_at": "Γ", "band_gap_with_spin_orbit_eV": 2.71, "least_direct_gap_with_spin_orbit_eV": 2.73}, "structure": {"cell": {"a": 7.922, "b": 8.387, "c": 11.067, "alpha": 71.86, "beta": 76.39, "gamma": 74.25}, "sites": [["N", "2i", 0.1206, 0.477, 0.2413], ["H", "2i", 0.0612, 0.1626, 0.3734], ["H", "2i", 0.045, 0.5306, 0.3165], ["H", "2i", 0.1034, 0.3211, 0.13], ["H", "2i", 0.0955, 0.5308, 0.8328], ["H", "2i", 0.0916, 0.8454, 0.7175], ["H", "2i", 0.1181, 0.8492, 0.4314], ["H", "2i", 0.14, 0.5801, 0.1634], ["H", "2i", 0.1785, 0.4327, 0.529], ["H", "2i", 0.1865, 0.2564, 0.6306], ["H", "2i", 0.2822, 0.8973, 0.494], ["H", "2i", 0.2799, 0.2731, 0.3581], ["H", "2i", 0.3657, 0.3187, 0.1905], ["H", "2i", 0.4145, 0.7785, 0.3056], ["H", "2i", 0.427, 0.5905, 0.1971], ["H", "2i", 0.4986, 0.6386, 0.4458], ["H", "2i", 0.4616, 0.5887, 0.6934], ["Au", "2i", 0.2728, 0.9502, 0.9302], ["C", "2i", 0.0181, 0.3774, 0.2058], ["C", "2i", 0.0458, 0.7595, 0.6813], ["C", "2i", 0.2346, 0.7934, 0.4804], ["C", "2i", 0.2994, 0.3752, 0.2703], ["C", "2i", 0.3788, 0.6938, 0.4005], ["C", "2i", 0.4074, 0.4879, 0.2857], ["O", "2i", 0.106, 0.3506, 0.5822], ["O", "2i", 0.1867, 0.6783, 0.6007], ["O", "2i", 0.31, 0.5606, 0.3882], ["Cl", "2i", 0.153, 0.9144, 0.1446], ["Cl", "2i", 0.2768, 0.6675, 0.9496], ["Cl", "2i", 0.2875, 0.2258, 0.9131], ["Cl", "2i", 0.3761, 0.9897, 0.7117]], "relaxed_in": "r²SCAN+rVV10", "starting_structure": "a measured one from the Crystallography Open Database"}, "ground_state": {"method": "r²SCAN+rVV10", "program": "dft", "energy_above_hull_meV_per_atom": 180, "band_gap_eV": 1.47, "band_gap_with_spin_orbit_eV": 1.51, "magnetic_order": "none"}, "run_times": {"this_property": ["HSE06 single point with band energies, 2 runs (62 atoms): 28 s (8 k-points, bands at 1 k-point) and 58 s (18 k-points, bands at 6 k-points) on 32 vCPUs (Intel Xeon).", "HSE06+SOC single point with band energies (62 atoms, 8 k-points, bands at 1 k-point): 2.8 min on 32 vCPUs (Intel Xeon).", "Together these used 2.3 vCPU-hours."]}}